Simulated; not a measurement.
{"formula": "La2PdPt3Sb4", "space_group": "P-4m2", "property": "band gap", "method": {"name": "HSE06, without phonons or spin–orbit coupling, but for the values that name the coupling", "program": "dft", "known_error": "In our tests HSE06 closed several narrow gaps, of up to 0.3 eV, and an optical one of 0.75 eV. A zero can also be false where the real crystal has a lower symmetry."}, "structure": {"cell": {"a": 4.697, "c": 10.434}, "sites": [["La", "2g", 0, 0.5, 0.239], ["Pd", "1a", 0, 0, 0], ["Pt", "1b", 0.5, 0.5, 0], ["Pt", "2g", 0, 0.5, 0.6228], ["Sb", "1c", 0.5, 0.5, 0.5], ["Sb", "1d", 0, 0, 0.5], ["Sb", "2g", 0, 0.5, 0.873]], "relaxed_in": "r²SCAN", "starting_structure": "a calculated one from the Alexandria database"}, "values": {"band_gap_eV": 0.0, "band_gap_with_spin_orbit_eV": 0.0}, "ground_state": {"method": "r²SCAN", "program": "dft", "energy_above_hull_meV_per_atom": 13, "band_gap_eV": 0.0, "band_gap_with_spin_orbit_eV": 0.0, "magnetic_order": "none"}, "notes_on_the_results": {"notes": ["When HSE06 is made self-consistent with spin–orbit coupling, there is still no gap."]}, "run_times": {"this_property": ["HSE06 single point with band energies (10 atoms, 64 k-points, bands at 5 k-points): 33 s on 16 vCPUs (AMD EPYC).", "r²SCAN+SOC single point with band energies (10 atoms, 128 k-points, with a search for the band edges over many further k-points): 24 s on 16 vCPUs (AMD EPYC).", "HSE06+SOC single point with band energies (10 atoms, 64 k-points, bands at 3 k-points): 3.7 min on 32 vCPUs (AMD EPYC).", "Together these used 2.2 vCPU-hours."]}}